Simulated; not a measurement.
{"formula": "ZrSi2", "space_group": "Cmcm", "property": "the elastic constants, and the bulk, shear and Young's moduli, in a hybrid", "method": {"name": "small strains in a hybrid, starting from the crystal as relaxed in B3LYP", "program": "dft", "run_in": "B3LYP", "as_run": ["The DFT code strained the relaxed crystal in B3LYP. Its stresses are corrected for a coarse k-mesh by runs of r²SCAN. r²SCAN has next to no gap there, so that correction is rough. With unscreened exchange a metal's shear constants may be further off. In our tests of HSE06 on six metals, a third fewer k-points along each axis of the coarse mesh moved the bulk modulus by up to 1% and the shear modulus by up to 17%."], "by_quantity": ["elastic constant C₁₁, elastic constant C₁₂, elastic constant C₁₃, elastic constant C₃₃, elastic constant C₄₄, elastic constant C₆₆, isotropic Poisson's ratio, isotropic shear modulus, isotropic Young's modulus: B3LYP; perhaps far from converged in the k-mesh"], "in_general": "The crystal is strained slightly along each independent direction, in the hybrid that relaxed it and its own magnetic order. Each cell's atoms are relaxed on a coarse k-mesh, and r²SCAN's change of stress on a fine one corrects for that, except in a magnetic or correlated insulator, or where a strain nearly closes r²SCAN's gap. The moduli are Hill's means at 0 K. The DFT code relaxes the crystal and each strained cell's atoms, and gives the stresses. Our own scripts combine them and fit the constants.", "caveats": ["A hybrid's shear constants of a metal may be far from converged on this k-mesh, and any instability may be the mesh's. In one test in PBE0, C₁₁ − C₁₂ ran from −29 to +86 GPa over five meshes.", "Those differ slightly, which adds to the error of any difference between the runs, and can by itself fail a check."]}, "structure": {"cell": {"a": 3.724, "b": 15.143, "c": 3.68}, "sites": [["Zr", "4c", 0, 0.1076, 0.25], ["Si", "4c", 0, 0.4489, 0.25], ["Si", "4c", 0, 0.7495, 0.25]], "relaxed_in": "B3LYP", "starting_structure": "a measured one from the Crystallography Open Database"}, "values": {"bulk_modulus_in_GPa": 121, "shear_modulus_in_GPa": 91, "Young's_modulus_in_GPa": 218}, "notes_on_the_results": {"notes": ["The DFT code strained the relaxed crystal in B3LYP. Its stresses are corrected for a coarse k-mesh by runs of r²SCAN. r²SCAN has next to no gap there, so that correction is rough. With unscreened exchange a metal's shear constants may be further off. In our tests of HSE06 on six metals, a third fewer k-points along each axis of the coarse mesh moved the bulk modulus by up to 1% and the shear modulus by up to 17%.", "Elastic constants in GPa (atoms relaxed under strains of about 2%, x along a and y in the plane of a and b): C₁₁ = 228, C₁₂ = 70.7, C₁₃ = 73.1, C₂₂ = 186, C₂₃ = 57.2, C₃₃ = 284, C₄₄ = 94.2, C₅₅ = 103, C₆₆ = 98.8.", "A polycrystal, by Hill's mean: bulk modulus 121 GPa, shear modulus 91.2 GPa, Young's modulus 218 GPa, Poisson's ratio 0.20.", "Held at the hybrid's lattice and not its own, and with its atoms relaxed, r²SCAN gives a bulk modulus of 115 GPa and a shear modulus of 91.4 GPa."]}, "run_times": {"this_calculation": ["r²SCAN relaxation in a fixed cell for the elastic constants, 7 runs (6 atoms, 18×18×18 k-mesh): from 69 s to 3.2 min (both of those: 5 steps) on 16 vCPUs, summing to 14 min.", "B3LYP relaxation in a fixed cell for the elastic constants, 6 runs (6 atoms, 189 k-points): from 96 s (5 steps) to 5.1 min (4 steps) on 16 vCPUs, summing to 16 min.", "r²SCAN single point for the elastic constants, 6 runs (6 atoms, 189 k-points): 4 to 5 s each on 4 vCPUs (AMD EPYC), summing to 26 s.", "r²SCAN single point for the elastic constants, 6 runs (6 atoms, 18×18×18 k-mesh): 14 to 37 s each on 16 vCPUs, summing to 2.5 min.", "Together these used 8.6 vCPU-hours."]}}